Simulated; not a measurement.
{"fragment": "CNH2", "formula": "CH2N", "face": "NbSi₂(10-12)", "about": "Part of a network of reactions for the thermal atomic layer deposition of NbSi2 on itself. The slab was cut from the crystal at rev-vdW-DF2's lattice (a = 4.810, c = 6.607 Å), and is 7.6 Å thick, with its lowest 52% of atoms held and Si outermost. In rev-vdW-DF2 it had the lowest surface energy, by only 1 to 3%, of 24 endings of 6 low-index faces that aren't polar, each in its smallest cell, at chemical potentials midway between those of the film's equilibria with its two neighbouring solids. In rev-vdW-DF2's tests of this slab with Cl, CO and an adatom, a finer k-mesh than the energies' moved an energy of adsorption by up to 0.006 eV (0.5%), a wider cell (where the site was the same) by 0.01 eV (1.0%), and more held layers by 0.03 eV (2.5%), where the percentages are of those energies' mean size.", "method": "Plane-wave PAW DFT. rev-vdW-DF2 made the structures and vibrations, from starts that learned potentials proposed, and r²SCAN+rVV10, optB88-vdW and RPBE are single points on those structures. optB88-vdW is close kin to rev-vdW-DF2, so their agreement shows little, and RPBE has no dispersion, so it binds large fragments too weakly. A star marks what is adsorbed. Each fragment is alone in its cell on a clean face, where a film that grows is crowded and rough. Energies are electronic, with no zero-point energy unless they say so. The slab is Nb27Si60, with its lowest 45 atoms held, in a cell of 1.53 nm² by 22.5 Å, with a dipole correction. Its k-mesh is 2×2 shifted for structures and 3×3 shifted for energies, which are extrapolated from a Gaussian smearing of 0.2 eV. Each energy had a search for lower electronic states. rev-vdW-DF2's also tested for a magnet, and the other methods have spin only where it found one. Free molecules and solids were relaxed in rev-vdW-DF2 too, in cells and meshes of their own, and each method has one cutoff for them and the slab. Atoms count as bonded within 1.22 times the sum of their covalent radii plus 0.1 Å, and hollows of different stacking aren't told apart. Wavenumbers are with the slab held still, so by the reduced mass the stretch of a bond to one of its atoms is too low, by up to about half where that atom is much the lighter.", "search": "The learned potential PET-MAD relaxed 40 starts, which were made by docking it at random sites. It then tried 16 changes to the lowest. Another learned potential relaxed 96 more starts. DFT relaxed 5 of the proposed structures.", "known_errors": ["Against 9 binding energies of H, O and small molecules on Ru, Rh and Ir, derived from measurements, the mean absolute error was 0.33 eV (29% of the mean size) in rev-vdW-DF2, 0.49 (43%) in r²SCAN+rVV10, 0.33 (29%) in optB88-vdW and 0.29 (25%) in RPBE. In rev-vdW-DF2, all of them were too strong. RPBE's error is mostly that of NH₃ and two alkanes, which it binds too weakly or not at all. In rev-vdW-DF2, 7 differences between them of over 0.2 eV (0.61 on average) were 25% off, and 100% had the right sign. So rev-vdW-DF2 missed our pass mark (0.2 eV and 25%, with differences under 50% off and 85% right in sign). Trends between faces are barely tested. No measured case had a halogen, a precursor or a large ligand, or was on Mo or a compound.", "A random 75 early fragments were searched again, about three times as hard and from another seed. In rev-vdW-DF2 that found a state over 0.1 eV lower (3% of a mean formation energy) in 6 of them, by at most 0.8 eV. The larger ones among them had had about 50 to 65 starts on PET-MAD, where later ones have 112."], "formation_energy_eV": {"reaction": "CH4(g) + NH3(g) → CNH2* + 2.5 H2(g)", "rev-vdW-DF2": 1.18, "r²SCAN+rVV10": 1.41, "optB88-vdW": 1.18, "RPBE": 2.03, "range": "0.85 eV, 59% of their mean size (0.23 eV without RPBE)", "signs": "agree"}, "in_rev-vdW-DF2": {"bonded": "C to 2 Nb and 1 Si; N to 1 Nb", "bonds_to_the_slab_Å": {"C1–Si(s)": [1.83], "C1–Nb(s)": [2.19, 2.25], "N2–Nb(s)": [2.36]}, "own_bonds_Å": {"C1–N2": 1.4, "N2–H3": 1.02, "N2–H4": 1.02}, "bader_charge_e": -1.23, "bader_charges_e": {"C1": -0.9, "N2": -1.11, "H3": 0.39, "H4": 0.39}, "work_function_eV": {"clean": 4.98, "with_it": 4.56}, "d_band_centre_of_the_bonded_atoms_when_clean_eV": 0.6, "largest_move_of_a_slab_atom_Å": 0.78, "wavenumbers_cm-1": "149 270 350 377 546 639 753 1111 1208 1568 3318 3414", "poses_and_their_eV_above_it_on_the_structures_mesh": [["C to 2 Nb and 1 Si; N to 1 Nb", 0.0], ["C to 2 Nb and 1 Si; N to 1 Nb", 0.08], ["C to 1 Nb and 2 Si; N to 1 Nb", 0.24], ["C to 1 Nb and 2 Si", 0.29]], "structure_Å": "C1 0.00 0.00 0.07; N2 0.98 0.29 1.03; H3 1.19 -0.41 1.75; H4 1.04 1.25 1.38; Nb(s) -1.08 1.06 -1.50; Nb(s) 1.91 -0.05 -1.11; Si(s) -1.15 -1.41 -0.13"}, "notes_on_the_results": {"doubts": ["It moves an atom of the slab by 0.78 Å, so it doesn't simply lie on the face as that was cut."]}, "run_times": ["a search for a fragment's poses with the learned potential PET-MAD (91 atoms): 154 s on 16 vCPUs (AMD EPYC).", "relaxations with a learned potential, and not DFT (91 atoms): 15 s on one shared H100.", "rev-vdW-DF2 relaxation of a slab, 6 runs (87 to 91 atoms): 33 to 269 s each on 16 vCPUs (AMD EPYC, Intel Xeon).", "rev-vdW-DF2 single point on a slab, with a search for lower electronic states, 3 runs (87 to 91 atoms): 16 to 315 s each on 16 vCPUs (AMD EPYC, Intel Xeon).", "r²SCAN+rVV10 single point on a slab, with a search for lower electronic states, 2 runs (87 to 91 atoms): 126 to 442 s each on 16 vCPUs (AMD EPYC, Intel Xeon).", "optB88-vdW single point on a slab, with a search for lower electronic states, 2 runs (87 to 91 atoms): 36 to 37 s each on 16 vCPUs (AMD EPYC).", "RPBE single point on a slab, with a search for lower electronic states, 2 runs (87 to 91 atoms): 31 to 37 s each on 16 vCPUs (AMD EPYC).", "rev-vdW-DF2 force constants of an adsorbate by finite differences in the DFT code (91 atoms): 266 s on 16 vCPUs (AMD EPYC)."]}